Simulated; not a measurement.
{"fragment": "CHCHC(CC)CHCHCC", "formula": "C9H4", "face": "Ru(0001)", "about": "Part of a network of reactions for the thermal atomic layer deposition of Ru on itself. The slab was cut from the crystal at rev-vdW-DF2's lattice (a = 2.711, c = 4.276 Å), and is 6.4 Å thick, with its lowest 50% of atoms held. In rev-vdW-DF2's tests of this slab with Cl, CO and an adatom, a finer k-mesh than the energies' moved an energy of adsorption by up to 0.01 eV (0.5%), a wider cell (where the site was the same) by 0.01 eV (0.6%), and more held layers by 0.07 eV (3.3%), where the percentages are of those energies' mean size.", "method": "Plane-wave PAW DFT. rev-vdW-DF2 made the structures and vibrations, from starts that learned potentials proposed, and r²SCAN+rVV10, optB88-vdW and RPBE are single points on those structures. optB88-vdW is close kin to rev-vdW-DF2, so their agreement shows little, and RPBE has no dispersion, so it binds large fragments too weakly. A star marks what is adsorbed. Each fragment is alone in its cell on a clean face, where a film that grows is crowded and rough. Energies are electronic, with no zero-point energy unless they say so. The slab is Ru64, with its lowest 32 atoms held, in a cell of 1.02 nm² by 25 Å, with a dipole correction. Its k-mesh is 2×2 shifted for structures and 3×3 shifted for energies, which are extrapolated from a Gaussian smearing of 0.2 eV. Each energy had a search for lower electronic states. rev-vdW-DF2's also tested for a magnet, and the other methods have spin only where it found one. Free molecules and solids were relaxed in rev-vdW-DF2 too, in cells and meshes of their own, and each method has one cutoff for them and the slab. Atoms count as bonded within 1.22 times the sum of their covalent radii plus 0.1 Å, and hollows of different stacking aren't told apart. Wavenumbers are with the slab held still, so by the reduced mass the stretch of a bond to one of its atoms is too low, by up to about half where that atom is much the lighter.", "search": "The learned potential PET-MAD relaxed 112 starts, which were made by docking it at random sites. It then tried 96 changes to the lowest. Another learned potential relaxed 144 more starts. DFT relaxed 5 of the proposed structures.", "known_errors": ["Against 9 binding energies of H, O and small molecules on Ru, Rh and Ir, derived from measurements, the mean absolute error was 0.33 eV (29% of the mean size) in rev-vdW-DF2, 0.49 (43%) in r²SCAN+rVV10, 0.33 (29%) in optB88-vdW and 0.29 (25%) in RPBE. In rev-vdW-DF2, all of them were too strong. RPBE's error is mostly that of NH₃ and two alkanes, which it binds too weakly or not at all. In rev-vdW-DF2, 7 differences between them of over 0.2 eV (0.61 on average) were 25% off, and 100% had the right sign. So rev-vdW-DF2 missed our pass mark (0.2 eV and 25%, with differences under 50% off and 85% right in sign). Trends between faces are barely tested. No measured case had a halogen, a precursor or a large ligand, or was on Mo or a compound.", "A random 75 early fragments were searched again, about three times as hard and from another seed. In rev-vdW-DF2 that found a state over 0.1 eV lower (3% of a mean formation energy) in 6 of them, by at most 0.8 eV. The larger ones among them had had about 50 to 65 starts on PET-MAD, where later ones have 112."], "first_starts_that_became_something_else_on_PET-MAD": {"cyclo[C(C)CHCHC(CC)CHCH]*": 3, "cyclo[C(CC)(CHCHCC)CHCH]*": 3, "cyclo[C(CC)CHCH(CC)CHCH]*": 2, "cyclo[C(CHCH)CCCH(CC)CH]*": 1, "others": 4}, "formation_energy_eV": {"reaction": "9 CH4(g) → CHCHC(CC)CHCHCC* + 16 H2(g)", "rev-vdW-DF2": 9.55, "r²SCAN+rVV10": 10.61, "optB88-vdW": 9.94, "RPBE": 12.89, "range": "3.34 eV, 31% of their mean size (1.06 eV without RPBE)", "signs": "agree"}, "in_rev-vdW-DF2": {"bonded": "C to 3 Ru (×4); C to 2 Ru; C to 1 Ru (×4)", "bonds_to_the_slab_Å": {"C1–Ru(s)": [2.05, 2.05, 2.14], "C2–Ru(s)": [2.02, 2.47], "C3–Ru(s)": [2.36], "C5–Ru(s)": [2.32], "C7–Ru(s)": [2.16], "C8–Ru(s)": [2.09, 2.3, 2.4], "C9–Ru(s)": [2.01, 2.11, 2.15], "C10–Ru(s)": [2.29], "C12–Ru(s)": [2.09, 2.12, 2.36]}, "own_bonds_Å": {"C1–C2": 1.38, "C2–C3": 1.41, "C3–C5": 1.47, "C5–C7": 1.45, "C7–C8": 1.47, "C8–C9": 1.38, "C7–C10": 1.48, "C10–C12": 1.44}, "bader_charge_e": -1.87, "bader_charges_e": {"C1": -0.43, "C2": -0.31, "C3": -0.04, "C5": -0.09, "C7": -0.03, "C8": -0.33, "C9": -0.42, "C10": -0.07, "C12": -0.37}, "work_function_eV": {"clean": 5.3, "with_it": 4.62}, "d_band_centre_of_the_bonded_atoms_when_clean_eV": -1.46, "largest_move_of_a_slab_atom_Å": 0.16, "wavenumbers_cm-1": "151 206 214 271 300 320 348 364 374 391 413 429 439 488 513 537 575 589 672 699 738 772 811 849 901 970 1036 1105 1138 1235 1288 1315 1360 1401 1489 2800 2985 3019 3027", "poses_and_their_eV_above_it_on_the_structures_mesh": [["C to 3 Ru (×4); C to 2 Ru; C to 1 Ru (×4)", 0.0], ["C to 3 Ru (×5); C to 1 Ru (×2)", 0.21], ["C to 3 Ru (×4); C to 2 Ru; C to 1 Ru; H to 1 Ru", 0.24], ["C to 3 Ru (×4); C to 1 Ru (×2); C to 2 Ru", 0.36], ["C to 3 Ru (×4); C to 1 Ru (×3)", 0.39]], "structure_Å": "C1 0.00 0.00 1.35; C2 -0.75 1.11 1.69; C3 -1.78 1.86 2.29; H4 -2.44 1.39 3.03; C5 -1.89 3.33 2.17; H6 -2.89 3.70 2.46; C7 -0.90 4.38 2.07; C8 -1.39 5.69 1.61; C9 -1.23 7.04 1.39; C10 0.57 4.27 2.18; H11 0.99 3.61 2.95; C12 1.34 5.35 1.61; H13 2.22 5.72 2.19; Ru(s) -1.33 -0.86 0.05; Ru(s) 0.14 1.60 -0.06; Ru(s) 1.43 -0.79 0.11; Ru(s) -2.57 1.55 0.09; Ru(s) -1.30 3.90 0.01; Ru(s) -2.71 6.21 0.07; Ru(s) 0.23 6.26 0.09; Ru(s) -1.27 8.60 0.13; Ru(s) 1.45 3.87 0.10; Ru(s) 2.82 6.25 0.01"}, "run_times": ["a search for a fragment's poses with the learned potential PET-MAD (77 atoms): 498 s on 16 vCPUs (AMD EPYC).", "relaxations with a learned potential, and not DFT (77 atoms): 20 s on one shared H100.", "rev-vdW-DF2 relaxation of a slab, 6 runs (64 to 77 atoms): 29 to 251 s each on 16 vCPUs (AMD EPYC).", "rev-vdW-DF2 single point on a slab, with a search for lower electronic states, 3 runs (64 to 77 atoms): 18 to 319 s each on 16 vCPUs (AMD EPYC).", "r²SCAN+rVV10 single point on a slab, with a search for lower electronic states, 2 runs (64 to 77 atoms): 115 to 147 s each on 16 vCPUs (AMD EPYC).", "optB88-vdW single point on a slab, with a search for lower electronic states, 2 runs (64 to 77 atoms): 35 to 77 s each on 16 vCPUs (AMD EPYC).", "RPBE single point on a slab, with a search for lower electronic states, 2 runs (64 to 77 atoms): 31 to 42 s each on 16 vCPUs (AMD EPYC).", "rev-vdW-DF2 force constants of an adsorbate by finite differences in the DFT code, 3 runs (77 atoms): 312 to 369 s each on 16 vCPUs (AMD EPYC)."]}